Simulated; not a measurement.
{"title": "Dissociative adsorption, on bare Si(100), with buckled dimers (p(2×2)): Ta(NtBu)(NEt₂)₃ dissociates at its bond to NEt₂", "sort": "dissociative adsorption", "process": "Steps of this sort occur in chemical vapour and atomic layer deposition. These molecules and this surface are one of many combinations that were calculated for comparison, and need not be a working process.", "equation": "Ta(NtBu)(NEt₂)₃ → Ta(NtBu)(NEt₂)₂* + NEt₂*", "notation": "A star marks what is bound to the surface. NtBu is tert-butylimido and NEt₂ is diethylamido.", "surface": "bare Si(100), with buckled dimers (p(2×2))", "molecules": ["Ta(NtBu)(NEt₂)₃, (tert-butylimido)tris(diethylamido)tantalum (TBTDET)"], "series": [{"series": "on several surfaces: Ta(NtBu)(NEt₂)₃ dissociates at its bond to NEt₂", "what_changes": "the surface", "here": "bare Si(100), with buckled dimers (p(2×2))"}], "method": {"slab": "The slab was cut from the bulk crystal, with 7 atomic layers and an H-capped back. The lowest 2 layers and their H are held. The cell has r²SCAN+rVV10's own lattice constants. The p(2×2) buckling stands in for the real face's closely related c(4×2). For this record DFT relaxed all but the 32 held atoms of the slab's 72 (Si₅₆H₁₆), in a periodic cell of 10.87 by 10.87 Å at 90° (1.18 nm²) that is 30 Å high. Any DFT that went into making the slab beforehand, as for its lattice constants, was done in our DFT code, another plane-wave PAW code.", "dft": "Plane-wave PAW DFT in VASP 6.6.1, with a cutoff of 500 eV, a 2×2 mesh of k-points shifted from Γ by 0.5 and 0.5 of a step, Gaussian smearing of 0.01 eV and a dipole correction. Each gas is one molecule in a box, at the same cutoff. The PAW datasets are VASP's C_GW_new, H_GW, N_GW_new, Si and Ta_sv_GW, whose projectors are applied in real space on slabs. Structures were converged on r²SCAN+rVV10's own forces, to 0.03 eV/Å unless a doubt says otherwise, by our optimiser, in which a learned potential only chooses the next point. Each energy is then a single point from a fresh start, with its total moment held at a whole number. Where a closed shell on a slab had orbitals that polarise easily, or a narrow gap, a start with opposed moments was tried too, and a triplet if that won, if the gap was narrow or, in r²SCAN+rVV10, if one atom had filled and empty levels close together. A molecule with a small gap was tried at other total moments. Other methods began from r²SCAN+rVV10's moments, and on a slab kept an open shell's total. The lowest state is given, and that search can miss a lower one. The values in HSE06-D3(BJ), rev-vdW-DF2 and RPBE are such single points on r²SCAN+rVV10's structures, and not those methods' own minima or saddles. RPBE has no dispersion term, so can put a state that dispersion binds, as it does a large adsorbed molecule, far too high. Short launches in RPBE start each run, seed its spins, and print the charges of r²SCAN+rVV10's orbitals, which they then hold still. Their energies and forces, of which VASP can warn, aren't used.", "search": "Paths were searched with the potential PET-MAD (PET-MAD-S 1.6, learned from r²SCAN without spin), with D3(BJ) added. From 8 choices of reacting atoms it relaxed 224 poses with the bonds half made, tried to climb from 42 of them to saddles, and drove the bonds from 52 other starts, and found 6 paths, repeats included. The choices were of these sorts: with the molecule's Ta brought to a Si atom bonded to three Si, and its N to a Si atom bonded to three Si, across the bond between those; with the molecule's Ta brought to a Si atom bonded to three Si, and its N to a Si atom bonded to three Si. A second learned potential made 186 further searches for saddles and relaxed 200 poses of the adsorbed gas. The path that is given began as the second potential's proposal. One of the lowest paths was then tried in DFT. Each saddle has a negative curvature in DFT, and was followed down on both sides. A lower path, or another reaction altogether, may exist. Any barrier between the gas and the path's start wasn't searched for in DFT.", "zero_point_terms": "They are harmonic, from the vibrations of 17 atoms at and around the reacting bonds, with all the others held. Each is for r²SCAN+rVV10's own states, and needn't suit a method whose value is between others. None is given for a value whose free molecule isn't wholly among those atoms. DFT's are from central differences of 0.03 Å, which soften the turning of an X–H, so that a free H₂'s or HF's reads up to about 200i cm⁻¹. "}, "known_errors": ["This sort of step missed our check against measurements. Against 2 measured activation energies of water's and methanol's sticking on Si(001), with zero-point terms added, r²SCAN+rVV10 was off by 0.45 eV on average (123% of their mean size), and too low in each. On the same structures the error was 0.27 eV (74%) in HSE06-D3(BJ), 0.33 eV (92%) in rev-vdW-DF2, 0.15 eV (40%) in RPBE. An apparent activation energy of sticking is only a rough measure of the saddle's energy from the gas. No precursor was checked. These checks, and any counts of repeated searches, are from calculations in our DFT code, another code. On our DFT code's structures for 81 cases, VASP's barriers and energies differed from that code's by a mean 0.016 eV in r²SCAN+rVV10 (1.4% of their mean size), by 0.009 eV or less in HSE06-D3(BJ) and RPBE (under 1%), and by 0.031 eV in rev-vdW-DF2 (3%). In the 38 quickest of 64 cases that were repeated whole, r²SCAN+rVV10's values differed by a median 0.013 eV (1%). But three of those searches ended with another path or site, and had values up to fourfold, or 1.5 eV, apart.", "In 97 random steps of this kind, searched with one potential, a second search with twice the tries found a path more than 0.1 eV lower, or one with no barrier, in 16, where barriers averaged 0.9 eV. Three slower ones hadn't ended, and neither search can find a mechanism that wasn't among its routes.", "In our DFT code, a finer k-mesh moved barriers and reaction energies by under 0.01 eV on average (under 1%), and by 0.17 eV at most.", "Energies are electronic ones, extrapolated to no smearing, with no zero-point, thermal or entropy terms and no spin–orbit coupling. They hold for this slab and coverage, and the slab's size wasn't varied for this case."], "doubts": ["Some of these results are doubtful; see the notes after them."], "reacting_bonds": {"site_and_mechanism": "with the molecule's Ta brought to a Si atom bonded to three Si, and its N to a Si atom bonded to three Si, across the bond between those", "bonds_to_form": ["Ta73–Si49", "N90–Si52"], "bonds_to_break": ["Ta73–N90"], "bonds_free_to_break_or_stay": ["Si49–Si52"]}, "outcome": "One saddle was found on the path.", "values": [{"quantity": "barrier", "definition": "The energy of the saddle less that of intermediate 1.", "eV": {"r²SCAN+rVV10": 0.54, "HSE06-D3(BJ)": 0.52, "rev-vdW-DF2": 0.47, "RPBE": 0.4}, "agreement": "The slab's 3 methods with dispersion span 0.07 eV, or 13% of r²SCAN+rVV10's value.", "zero_point_term_to_add_eV": {"r²SCAN+rVV10": -0.03}}, {"quantity": "saddle's energy from the gas", "definition": "The energy of the saddle less that of the reactants apart. It's negative where the saddle lies below the gas's level.", "eV": {"r²SCAN+rVV10": -2.24, "HSE06-D3(BJ)": -2.45, "rev-vdW-DF2": -1.9, "RPBE": 1.47}, "agreement": "The slab's 3 methods with dispersion agree on the sign, and span 0.55 eV, or 25% of r²SCAN+rVV10's value. RPBE, without dispersion, has the opposite sign to r²SCAN+rVV10."}, {"quantity": "reverse barrier", "definition": "The energy of the saddle less that of the path's end.", "eV": {"r²SCAN+rVV10": 0.06, "HSE06-D3(BJ)": 0.03, "rev-vdW-DF2": 0.13, "RPBE": 0.14}, "agreement": "The slab's 3 methods with dispersion span 0.10 eV.", "zero_point_term_to_add_eV": {"r²SCAN+rVV10": -0.01}}, {"quantity": "largest rise", "definition": "Each method's own largest rise from one state to a later one, between the reactants and the products, among the states that it calculated. In r²SCAN+rVV10 it's from intermediate 1 to the saddle.", "eV": {"r²SCAN+rVV10": 0.54, "HSE06-D3(BJ)": 0.52, "rev-vdW-DF2": 0.47, "RPBE": 1.47}, "agreement": "The slab's 3 methods with dispersion span 0.07 eV, or 13% of r²SCAN+rVV10's value.", "zero_point_term_to_add_eV": {"r²SCAN+rVV10": -0.03}}, {"quantity": "adsorption energy, with the surface already a radical", "definition": "The energy of intermediate 1 less that of the reactants apart. In that state the surface already has unpaired spins, so the gas isn't merely adsorbed. Only places near the reacting sites were searched.", "eV": {"r²SCAN+rVV10": -2.77, "HSE06-D3(BJ)": -2.98, "rev-vdW-DF2": -2.37, "RPBE": 1.07}, "agreement": "The slab's 3 methods with dispersion agree on the sign, and span 0.61 eV, or 22% of r²SCAN+rVV10's value. RPBE, without dispersion, has the opposite sign to r²SCAN+rVV10."}, {"quantity": "reaction energy", "definition": "The energy of the path's end less that of the reactants apart. It's negative where the step releases energy. The product is the minimum in which this path ends, and may not be the lowest.", "eV": {"r²SCAN+rVV10": -2.3, "HSE06-D3(BJ)": -2.49, "rev-vdW-DF2": -2.03, "RPBE": 1.34}, "agreement": "The slab's 3 methods with dispersion agree on the sign, and span 0.46 eV, or 20% of r²SCAN+rVV10's value. RPBE, without dispersion, has the opposite sign to r²SCAN+rVV10."}, {"quantity": "reaction energy to the lowest product found", "definition": "The same equation's energy, to the lowest product of a separate search over sites and conformers, which a learned potential proposed and DFT relaxed. No path to that product was calculated. This case's series take this value. Its route or site, before it relaxed: with the molecule's Ta brought to a Si atom bonded to three Si, and its N to a Si atom bonded to three Si. In it Si49 is bonded to N105, Si41, Si48 and Si52; Si50 is bonded to Si41, Si53, Si42 and Ta73; Ta73 is bonded to N78, N120, N90, Si50 and Si42; N105 is bonded to C106, C104 and Si49.", "eV": {"r²SCAN+rVV10": -4.23, "HSE06-D3(BJ)": -4.56, "rev-vdW-DF2": -3.93, "RPBE": -0.68}, "agreement": "The slab's 3 methods with dispersion agree on the sign, and span 0.63 eV, or 15% of r²SCAN+rVV10's value. RPBE, without dispersion, has the same sign as r²SCAN+rVV10."}], "notes": ["Where two minima follow each other on the path, the saddle between them wasn't located. They can differ in conformation or in bonding.", "No rate is given, since the barrier or the vibrations that were calculated don't support one.", "HSE06-D3(BJ)'s values, and any that build on them, are less sure for the path's end, where r²SCAN+rVV10's gap is under 0.3 eV, since exact exchange on so few k-points can open a false gap.", "HSE06-D3(BJ)'s exact exchange is on VASP's coarser grid (PRECFOCK = Fast). "], "states": {"about": "All of these are r²SCAN+rVV10's, unless a key names another method. An atom's number is its place in the cell, and a bonded neighbour is any atom within about 1.3 times the sum of the covalent radii, which at a saddle can be a mere contact. Energies count from the surface before the step, with any arriving gas far away. An imaginary wavenumber is from DFT's curvature along a direction that the optimiser's model gave, so its size is roughly a lower limit. Stiff vibrations are the harmonic ones above 1300 cm⁻¹, of the atoms around the reacting bonds alone. An atom's moment is that within its Voronoi cell. A slab's gap and edges are those of the whole thin slab at its k-points, surface states and underside included, so they aren't the material's own. Those points omit Γ, so they can overstate even the slab's gap, and serve only to compare states. Where a molecule has no bound empty level, its LUMO is a state of its box. The dipole is the whole cell's, and is positive where its positive end is on top. Bader's charges are left out where their basins were doubtful, and on a slab with covalent bonds between like atoms, where their signs can mislead. Hirshfeld's are on another scale, and are usually several times smaller. ", "in_order": [{"state": "the surface before the step", "is": "a minimum", "lengths_Å": {"Si49–Si52": 2.34}, "bonded_neighbours_Å": {"Si49": "Si48 2.33, Si41 2.33, Si52 2.34", "Si52": "Si49 2.34, Si44 2.38, Si43 2.38"}, "hirshfeld_charges_e": {"Si49": 0.1, "Si52": -0.08}, "gap_eV": {"r²SCAN+rVV10": 0.45, "HSE06-D3(BJ)": 0.8}, "band_edges_from_the_vacuum_eV": {"r²SCAN+rVV10": {"highest_filled": -5.35, "lowest_empty": -4.91}, "HSE06-D3(BJ)": {"highest_filled": -5.5, "lowest_empty": -4.7}}, "dipole_e_Å": -0.22}, {"state": "the arriving gas", "is": "a molecule of TaC₁₆H₃₉N₄", "lengths_Å": {"Ta73–N90": 1.98}, "bonded_neighbours_Å": {"Ta73": "N78 1.79, N90 1.98, N105 2.00, N120 2.02", "N90": "C89 1.46, C91 1.46, Ta73 1.98"}, "hirshfeld_charges_e": {"N90": -0.23}, "homo_lumo_gap_eV": {"r²SCAN+rVV10": 4.28, "HSE06-D3(BJ)": 4.84}}, {"state": "the path's start", "is": "a minimum", "energy_eV": -2.6, "lengths_Å": {"Ta73–Si49": 3.05, "N90–Si52": 1.94, "Ta73–N90": 2.22, "Si49–Si52": 2.46}, "other_bonds_since_the_reactants": "Si49–N78 and Si52–Ta73 formed"}, {"state": "intermediate 1", "is": "a minimum", "energy_eV": -2.77, "lengths_Å": {"Ta73–Si49": 2.95, "N90–Si52": 1.94, "Ta73–N90": 2.21, "Si49–Si52": 2.54}, "bonded_neighbours_Å": {"Si49": "N78 1.80, Si41 2.39, Si48 2.42, Si52 2.54", "Si52": "N90 1.94, Si44 2.35, Si43 2.36, Si49 2.54", "Ta73": "N105 1.94, N78 1.94, N120 1.95, N90 2.21", "N90": "C89 1.51, C91 1.51, Si52 1.94, Ta73 2.21"}, "hirshfeld_charges_e": {"Si49": 0.12, "Si52": 0.08, "N90": -0.16}, "moments_muB": {"cell": 0.0, "Si51": 0.51, "Si53": -0.51}, "gap_eV": {"r²SCAN+rVV10": 0.53, "HSE06-D3(BJ)": 0.86}, "dipole_e_Å": 1.54, "other_bonds_since_the_reactants": "Si49–N78 formed"}, {"state": "the saddle", "is": "a saddle", "energy_eV": -2.24, "lengths_Å": {"Ta73–Si49": 2.82, "N90–Si52": 1.86, "Ta73–N90": 2.65, "Si49–Si52": 2.86}, "angles_deg": {"N90–Ta73–Si49": 104, "Si52–Si49–Ta73": 55, "Ta73–N90–Si52": 69, "Si49–Si52–N90": 132}, "bonded_neighbours_Å": {"Si49": "N78 1.79, Si41 2.36, Si48 2.38, Si52 2.86, Ta73 2.82", "Si52": "N90 1.86, Si43 2.37, Si44 2.37, Si49 2.86, Ta73 2.63", "Ta73": "N78 1.95, N105 1.96, N120 1.96, N90 2.65, Si52 2.63, Si49 2.82", "N90": "C91 1.48, C89 1.48, Si52 1.86, Ta73 2.65"}, "hirshfeld_charges_e": {"Si49": 0.1, "Si52": 0.04, "N90": -0.17}, "moments_muB": {"cell": 0.0, "Si51": -0.5, "Ta73": 0.33, "Si49": 0.21}, "gap_eV": {"r²SCAN+rVV10": 0.34, "HSE06-D3(BJ)": 0.61}, "dipole_e_Å": 1.08, "other_bonds_since_the_reactants": "Si49–N78 and Si52–Ta73 formed"}, {"state": "the path's end", "is": "a minimum", "energy_eV": -2.3, "lengths_Å": {"Ta73–Si49": 2.75, "N90–Si52": 1.8, "Ta73–N90": 3.14, "Si49–Si52": 3.15}, "stiff_vibrations_per_cm": [1352, 1389, 1446, 1454, 2914, 2932, 3012, 3053], "bonded_neighbours_Å": {"Si49": "N78 1.78, Si41 2.35, Si48 2.36, Ta73 2.75", "Si52": "N90 1.80, Si43 2.38, Si44 2.38, Ta73 2.66", "Ta73": "N78 1.94, N105 1.95, N120 1.97, Si52 2.66, Si49 2.75", "N90": "C91 1.46, C89 1.47, Si52 1.80"}, "hirshfeld_charges_e": {"Si49": 0.09, "Si52": 0.04, "N90": -0.15}, "moments_muB": {"cell": 0.0, "Si51": -0.46, "Ta73": 0.27, "Si49": 0.18, "N90": 0.13}, "gap_eV": {"r²SCAN+rVV10": 0.22, "HSE06-D3(BJ)": 0.44}, "dipole_e_Å": 1.08, "other_bonds_since_the_reactants": "Si49–N78 and Si52–Ta73 formed"}]}, "structures": {"about": "Positions in Å of the reacting groups and the atoms that hold them, with the vacuum along +z. The slab is periodic in its plane, so two bonded atoms may be printed a cell apart. The minima and saddles are r²SCAN+rVV10's.", "the path's start": "Si41 4.19 6.71 13.79; Si43 3.98 1.42 13.67; Si44 6.72 4.15 13.66; Si48 1.44 3.96 13.82; Si49 3.27 4.89 15.06; Si52 5.00 3.15 14.92; Ta73 4.50 3.87 17.65; C74 0.78 5.71 17.00; C75 2.20 6.01 17.48; C76 2.57 7.46 17.15; C77 2.24 5.82 18.99; N78 3.17 5.09 16.81; H79 0.67 5.91 15.93; H80 0.06 6.36 17.51; H81 0.53 4.66 17.17; H82 1.85 8.15 17.60; H83 2.56 7.64 16.07; H84 3.57 7.70 17.52; H85 3.27 5.90 19.38; H86 1.84 4.84 19.27; H87 1.64 6.59 19.48; C88 5.52 0.25 18.00; C89 5.39 0.93 16.65; N90 5.73 2.39 16.55; C91 7.22 2.61 16.53; C92 8.05 1.91 17.59; H93 5.15 0.88 18.80; H94 6.54 -0.06 18.24; H95 4.91 -0.66 17.97; H96 4.35 0.83 16.32; H97 5.99 0.40 15.89; H98 7.38 3.69 16.58; H99 7.60 2.28 15.55; H100 7.67 2.04 18.60; H101 9.06 2.32 17.53; H102 8.14 0.84 17.38; C103 8.02 4.57 19.76; C104 6.51 4.37 19.80; N105 5.81 4.95 18.65; C106 6.15 6.35 18.39; C107 5.90 7.30 19.55; H108 8.50 3.96 20.54; H109 8.29 5.61 19.95; H110 8.44 4.28 18.80; H111 6.11 4.79 20.74; H112 6.28 3.30 19.83; H113 7.20 6.42 18.07; H114 5.57 6.68 17.52; H115 6.52 7.07 20.42; H116 6.14 8.32 19.23; H117 4.85 7.28 19.86; C118 3.90 1.69 21.12; C119 3.43 2.91 20.34; N120 3.46 2.74 18.89; C121 2.51 1.76 18.35; C122 1.09 1.85 18.88; H123 3.78 1.86 22.19; H124 4.96 1.47 20.93; H125 3.33 0.79 20.85; H126 4.05 3.77 20.60; H127 2.41 3.17 20.66; H128 2.47 1.89 17.26; H129 2.90 0.74 18.51; H130 0.46 1.16 18.31; H131 1.02 1.57 19.94; H132 0.68 2.85 18.75", "the saddle": "Si41 4.21 6.77 13.77; Si43 3.97 1.41 13.70; Si44 6.70 4.11 13.72; Si48 1.43 3.94 13.80; Si49 3.16 5.05 15.00; Si52 5.11 2.96 15.06; Ta73 4.34 4.01 17.35; C74 0.59 5.78 16.97; C75 1.99 6.18 17.42; C76 2.30 7.63 17.04; C77 2.08 6.02 18.94; N78 2.99 5.29 16.77; H79 0.47 5.90 15.89; H80 -0.16 6.42 17.45; H81 0.39 4.73 17.22; H82 1.53 8.30 17.44; H83 2.29 7.75 15.95; H84 3.28 7.94 17.41; H85 3.10 6.22 19.30; H86 1.80 5.01 19.24; H87 1.40 6.73 19.42; C88 5.59 0.13 18.05; C89 5.51 0.72 16.65; N90 5.99 2.12 16.47; C91 7.46 2.24 16.41; C92 8.28 1.53 17.47; H93 5.29 0.87 18.80; H94 6.59 -0.23 18.32; H95 4.91 -0.72 18.11; H96 4.46 0.70 16.34; H97 6.04 0.07 15.94; H98 7.70 3.31 16.42; H99 7.80 1.86 15.44; H100 7.94 1.71 18.50; H101 9.32 1.87 17.37; H102 8.29 0.44 17.31; C103 8.22 4.91 18.49; C104 6.84 4.36 18.84; N105 5.73 5.09 18.22; C106 5.74 6.53 18.50; C107 5.73 6.87 19.98; H108 8.99 4.20 18.79; H109 8.42 5.86 18.98; H110 8.32 5.07 17.41; H111 6.71 4.38 19.94; H112 6.76 3.32 18.55; H113 6.62 6.98 18.02; H114 4.88 6.97 18.00; H115 6.66 6.58 20.49; H116 5.63 7.96 20.10; H117 4.90 6.40 20.51; C118 4.13 1.92 21.02; C119 3.62 3.13 20.25; N120 3.57 2.94 18.80; C121 2.65 1.93 18.29; C122 1.24 1.98 18.85; H123 4.06 2.12 22.09; H124 5.18 1.71 20.78; H125 3.55 1.03 20.80; H126 4.27 3.99 20.44; H127 2.62 3.40 20.62; H128 2.58 2.06 17.19; H129 3.07 0.92 18.42; H130 0.63 1.24 18.32; H131 1.22 1.74 19.92; H132 0.78 2.96 18.69", "the path's end": "Si41 4.19 6.78 13.77; Si43 3.99 1.43 13.75; Si44 6.70 4.08 13.75; Si48 1.40 3.95 13.80; Si49 3.05 5.14 15.01; Si52 5.23 2.87 15.19; Ta73 4.27 4.21 17.29; C74 0.46 5.84 17.00; C75 1.86 6.27 17.44; C76 2.15 7.72 17.08; C77 1.98 6.08 18.95; N78 2.86 5.42 16.75; H79 0.34 5.95 15.92; H80 -0.30 6.47 17.48; H81 0.29 4.79 17.25; H82 1.38 8.38 17.48; H83 2.17 7.86 16.00; H84 3.12 8.03 17.47; H85 2.99 6.30 19.30; H86 1.72 5.06 19.25; H87 1.30 6.77 19.46; C88 5.61 0.03 18.04; C89 5.75 0.48 16.59; N90 6.16 1.87 16.36; C91 7.59 2.13 16.48; C92 8.31 1.56 17.69; H93 5.13 0.81 18.63; H94 6.57 -0.20 18.51; H95 5.00 -0.88 18.07; H96 4.78 0.33 16.10; H97 6.45 -0.19 16.06; H98 7.74 3.22 16.43; H99 8.10 1.73 15.59; H100 7.83 1.82 18.64; H101 9.33 1.95 17.68; H102 8.39 0.47 17.63; C103 8.07 5.00 18.37; C104 6.68 4.50 18.72; N105 5.59 5.33 18.19; C106 5.67 6.74 18.55; C107 5.68 6.99 20.05; H108 8.82 4.26 18.64; H109 8.31 5.93 18.90; H110 8.16 5.20 17.30; H111 6.58 4.41 19.81; H112 6.54 3.48 18.33; H113 6.55 7.19 18.08; H114 4.82 7.24 18.08; H115 6.58 6.59 20.53; H116 5.65 8.06 20.24; H117 4.81 6.53 20.54; C118 4.25 2.00 20.89; C119 3.67 3.21 20.17; N120 3.57 3.06 18.73; C121 2.66 2.04 18.22; C122 1.27 2.02 18.84; H123 4.22 2.16 21.97; H124 5.28 1.82 20.60; H125 3.68 1.09 20.68; H126 4.29 4.09 20.37; H127 2.68 3.44 20.58; H128 2.55 2.20 17.12; H129 3.11 1.04 18.29; H130 0.66 1.28 18.31; H131 1.31 1.75 19.90; H132 0.78 2.99 18.74"}, "notes_on_the_results": {"doubts": ["In intermediate 1 the surface's own atoms have moments of 1.4 μB in all, where they had almost none. So an electron has already passed, or a bond has opened, and any value that counts from that state isn't from the unreacted gas.", "In the saddle the molecule comes within 2.5 Å of its periodic image, so the values are those of a crowded layer.", "The single point of the path's end has a force of 0.21 eV/Å, where the run that made its structure had 0.02."]}, "run_times": ["search for the step's paths with the learned potential PET-MAD and D3(BJ) (132 atoms): 22,338 s on 16 vCPUs (AMD EPYC).", "first guesses at the step's saddles with the learned potential PET-MAD and D3(BJ) (132 atoms): 594 s on 16 vCPUs (AMD EPYC).", "searches for saddles and their ends with a learned potential, and not DFT, 3 runs (132 atoms): 31 to 588 s each on one shared H100.", "turning groups about their bonds, with no energies: 3 s on 4 vCPUs (Intel Xeon).", "relaxations with a learned potential, and not DFT, 2 runs (132 atoms): 54 to 55 s each on one shared H100.", "checks of the proposed structures with the learned potential PET-MAD and D3(BJ), 2 runs (132 atoms): 36 to 548 s each on 8 vCPUs (AMD EPYC, Intel Xeon).", "r²SCAN+rVV10 relaxation in VASP, with the learned potential PET-MAD choosing the steps, 11 runs (72 to 132 atoms): 471 to 3,280 s each on 32 vCPUs (AMD EPYC, Intel Xeon).", "r²SCAN+rVV10 single point in VASP, after a rough start in RPBE, 18 runs (72 to 132 atoms): 1,069 to 4,643 s each on 32 vCPUs (AMD EPYC, Intel Xeon).", "r²SCAN+rVV10 relaxation of a molecule in VASP, with the learned potential PET-MAD choosing the steps, 2 runs (60 atoms): 1,616 to 10,373 s each on 8 vCPUs (AMD EPYC).", "r²SCAN+rVV10 single point of a molecule in VASP, after a rough start in RPBE (60 atoms): 780 s on 8 vCPUs (AMD EPYC).", "r²SCAN+rVV10 search for saddles and their ends in VASP, with the learned potential PET-MAD choosing the steps, 2 runs (132 atoms): 21,613 to 87,859 s each on 32 vCPUs (AMD EPYC).", "search for the lowest product with the learned potential PET-MAD and D3(BJ) (132 atoms): 1,230 s on 16 vCPUs (AMD EPYC).", "rev-vdW-DF2 single point in VASP, after a rough start in RPBE, 2 runs (72 to 132 atoms): 1,032 to 1,079 s each on 16 vCPUs (AMD EPYC).", "RPBE single point in VASP, after a rough start in RPBE, 2 runs (72 to 132 atoms): 609 to 645 s each on 16 vCPUs (AMD EPYC).", "HSE06-D3(BJ) single point in VASP, after a rough start in RPBE, 5 runs (72 to 132 atoms): 1,378 to 20,967 s each on 32 vCPUs (AMD EPYC, Intel Xeon).", "rev-vdW-DF2 single point of a molecule in VASP, after a rough start in RPBE (60 atoms): 10,388 s on 8 vCPUs (AMD EPYC).", "RPBE single point of a molecule in VASP, after a rough start in RPBE (60 atoms): 5,705 s on 8 vCPUs (AMD EPYC).", "HSE06-D3(BJ) single point of a molecule in VASP, after a rough start in RPBE (60 atoms): 1,091 s on 8 vCPUs (AMD EPYC).", "rev-vdW-DF2 single point in VASP, after a rough start in RPBE, 3 runs (132 atoms): 447 to 646 s each on 32 vCPUs (AMD EPYC, Intel Xeon).", "RPBE single point in VASP, after a rough start in RPBE, 3 runs (132 atoms): 392 to 546 s each on 32 vCPUs (AMD EPYC).", "r²SCAN+rVV10 force constants by finite differences in VASP, 4 runs (72 to 132 atoms): 4,744 to 39,581 s each on 32 vCPUs (AMD EPYC, Intel Xeon).", "r²SCAN+rVV10 force constants by finite differences in VASP (60 atoms): 19,311 s on 8 vCPUs (AMD EPYC)."]}